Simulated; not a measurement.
{"formula": "Ra2In2O5", "space_group": "Ima2", "property": "point defect", "of": {"defect": "Ra vacancy"}, "method": {"name": "r²SCAN supercell at one k-point, searched from several starting structures in PBEsol, corrected for its size, and set against HSE06's band edges", "program": "VASP 6.6.1, with our DFT code for the band edges and the permittivity, and pydefect 0.10.1 for the correction", "known_error": "This sort of defect wasn't checked systematically, but donors' levels deeper than 0.1 eV were 0.4 eV from measured ones on average, and anion vacancies' 0.6 eV, and localised holes were up to 0.8 eV too deep; formation energies were 0.5 eV off for Schottky and Frenkel pairs, nearly all in halides, and a like calculation of neutral oxygen vacancies was 0.8 eV off."}, "notes": ["Charges from +2 to −2 were calculated, in a supercell of 72 atoms whose images lie 9.5 Å apart. There, at one mean-value k-point, away from Γ, VASP relaxed 56 defect structures with PBEsol, and then, with r²SCAN, the best at each charge that the defect held. A relaxation stops, often at its first step in the second functional, once it is predicted to gain under 4 meV more in the first or 8 meV in the second, and that gain is counted. One that runs out of steps may have up to 50 meV left. The size correction (after Kumagai and Oba) uses a static permittivity of 13.5 to 16.4 by axis.", "O₂ is taken as no richer than at 1000 K and 1 bar, and all else is at 0 K.", "Only the nearest neighbours are listed, so longer bonds may be left out.", "The remaining notes are on the crystal's structure and ground state.", "Nearly all the compounds of Ra from which the hull is built are copies of like elements' compounds, so a missing competing phase is likelier than usual.", "The gap of an oxide of Zn, Cd, In or tetravalent Sn in r²SCAN is often half the real one."], "caution": "Some of these results are doubtful; see the notes after them.", "values": {"host_band_gap_eV": 1.89, "stable_charges": null, "transition_levels": [{"charges": "0/-1", "above_valence_band_eV": null, "below_conduction_band_eV": null}, {"charges": "-1/-2", "above_valence_band_eV": 0.69, "below_conduction_band_eV": 1.2, "kind": "hole localised at the defect"}], "formation_energy_with_fermi_level_at_valence_band_top_eV": {"+1": 4.55, "0": null, "-1": 4.91, "-2": 5.6}, "formation_energy_with_fermi_level_in_mid_gap_eV": 3.71, "growth_for_these_energies": {"favours_the_defect": "most", "chemical_potentials_from_elements_at_0_K_eV": {"Ra": -4.18}, "in_equilibrium_with": ["the phases into which the crystal would decompose, in its place", "O₂ gas at 1000 K and 1 bar", "solid Ra₃In₄O₉ (structure by analogy)", "solid Ra₃In₂O₆ (structure by analogy)"]}, "opposite_growth": {"chemical_potentials_from_elements_at_0_K_eV": {"Ra": -2.15}, "in_equilibrium_with": ["the phases into which the crystal would decompose, in its place", "solid Ra₃In₄O₉ (structure by analogy)", "solid Ra₃In₂O₆ (structure by analogy)", "solid RaIn₄ (structure by analogy)"], "adds_to_formation_energy_eV": 2.03}, "unpaired_electrons": {"-1": 1, "-2": 0}, "capture_of_a_carrier": {"charge_before": -1, "captures": "electron", "zero_phonon_line_eV": 1.2, "relaxation_energy_eV": 0.79, "mean_phonon_energy_meV": 40, "huang_rhys_factor": 19.9, "classical_barrier_to_nonradiative_capture_eV": 0.05, "emission_peak_if_radiative_eV": null, "emission_width_at_300_K_eV": null}}, "structure": {"cell": {"a": 16.945, "b": 6.203, "c": 6.092}, "sites": [["Ra", "8c", 0.1112, 0.0101, 0], ["In", "4a", 0, 0, 0.4961], ["In", "4b", 0.25, 0.5599, 0.0163], ["O", "4b", 0.25, 0.6521, 0.3433], ["O", "8c", 0.0064, 0.7459, 0.2497], ["O", "8c", 0.1366, 0.0491, 0.4784]], "relaxed_in": "r²SCAN", "starting_structure": "a guess, made by putting other elements into another crystal's structure, with its cell estimated from like compounds, by learned potentials and a fit to DFT's volumes"}, "ground_state": {"method": "r²SCAN", "program": "our DFT code", "energy_above_hull_meV_per_atom": 10, "magnetic_order": "none"}, "notes_on_the_results": {"notes": ["Aligned by the mean electrostatic potential, HSE06's valence-band top lies 0.56 eV below r²SCAN's, and its conduction-band bottom 0.17 eV above r²SCAN's, whose gap is 1.15 eV with the supercell's settings. These values leave out spin–orbit coupling, which hardly changes the ground state's gap. Unless it is said below, a deep level stays put while those edges move, so its depth changes by that edge's shift.", "The level (0/−1) isn't given: a further hole may well be held like the one before it, but this method can't show how deeply. At the level (−1/−2) the hole is localised on a single O (one with 2 In and 3 Ra neighbours). Its energy is taken from the orbital that it empties, in the distorted cell with that orbital filled, since r²SCAN would spread it out, and moves with the valence-band top from r²SCAN to HSE06.", "At a charge of −2, its 8 nearest O (at first 2.73 to 3.22 Å away) move by up to 0.3 Å outwards. At a charge of +1, with one unpaired electron and 76% of the atoms' spin on two O, one O atom nearby moves 2.6 Å, and then has 1 O at 1.38 Å. At a charge of −1 the defect has the localised hole. 78% of its orbital is on one O. The O's 2 bonds to In, of 2.15 Å, lengthen by 0.10 Å, and its 3 bonds to Ra, of 2.79 to 2.82 Å, lengthen by between 0.07 and 0.15 Å.", "At a charge of 0 it or the atoms near it can rearrange, but the best such structure that was found misses being stable by 0.25 eV where it comes nearest: one O atom nearby moves 3.0 Å, and then has 1 O at 1.53 Å.", "These energies put the crystal 10 meV per atom above its competing phases of other formulas, which is within the functional's error, so it is taken as level with them, which narrows the chemical potentials' range or fixes them.", "At a charge of −1 the defect can capture an electron from the conduction-band bottom, which frees 1.20 eV. The atoms then move, by 3.1 amu^½ Å in mass-weighted distance, and give 0.79 eV to phonons, so the emission peaks at 0.41 eV. Of that relaxation, 0.30 eV is the correction for the cell's size, mostly for the ions' polarisation beyond it. The motion and its forces are only those within the cell. By the forces that set off that motion, the phonons' mean energy is 40 meV, and so the Huang–Rhys factor is 20. That makes the band 0.42 eV wide at half its height in the cold, and 0.52 eV at 300 K. The two states' parabolas cross 0.05 eV up, which is the classical barrier to capture without light. Any error in HSE06's gap passes into these energies. Stiff modes rule the phonons' mean energy, so the Huang–Rhys factor is a lower bound. By these energies so much of what the capture frees goes to phonons that it would hardly give light, so its peak and width are only for information. In our tests in GaN, this method's emission peaks were 0.15 to 0.9 eV too low.", "At a charge of +2 at least one starting structure didn't settle, or rearranged the whole cell, and is left out. At a charge of 0 or above, the vacancy's holes can bond the anions around it in many ways. So further starting structures brought those anions together, or moved one towards the empty site. The most promising new structures, if any, were also relaxed in r²SCAN, and count where it finds them clearly lower. A still lower one isn't ruled out.", "These further numbers aren't settled. By r²SCAN's own states, at +2, +1, 0, −1 and −2, without the trapped one, (+1/−2) lies 0.35 eV above the valence-band top, and the metastable (0/−1) lies 0.71 eV above the valence-band top. A carrier in a wide orbital is counted from its band edge there, and moves with it from r²SCAN to HSE06. The energy of so spread a hole depends on the cell. At its one k-point, the perfect crystal's highest filled level lies 0.37 eV below the valence-band top.", "With the Fermi level at the valence-band top, In on Ra's site and a distant vacancy of In together cost 1.9 eV less, so there this vacancy may turn into such a pair. Whether a charge more positive than 0 is stable isn't known, since that turns on an energy that this method can't give.", "These numbers aren't settled, and are only for information. The charges that came out stable are +1, −1 and −2. With the Fermi level at the valence-band top, the formation energy came out at 5.17 eV at a charge of +2 and 4.87 eV or less at 0. A bound isn't a run's energy, but that of the next charge with a weakly bound carrier added. Counted from the valence-band top, the runs put the level (+1/−1) at 0.18 eV."]}, "run_times": {"this_property": ["Our DFT code, r²SCAN single point (18 atoms, 32 k-points): 44 s on 4 vCPUs (Intel Xeon).", "Our DFT code, HSE06 single point with band energies (18 atoms, 32 k-points, bands at 1 k-point): 2.8 min on 32 vCPUs (Intel Xeon).", "Our DFT code, r²SCAN single point with band energies (18 atoms, 64 k-points, bands at 4 k-points): 84 s on 4 vCPUs (Intel Xeon).", "Our DFT code, r²SCAN DFPT Γ-point phonons, permittivity and Born charges with their ground state (18 atoms, 75 k-points, 192-point k-mesh for the field's response in a reduced basis): 44 min on 16 vCPUs (Intel Xeon).", "pydefect, finite-size charge corrections, 49 runs: 2 to 7 s each on 4 vCPUs, summing to 2.3 min.", "Its runs, timed or not, include those on the perfect crystal, and any on an element, but not those behind its hull of competing phases."]}}